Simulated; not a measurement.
{"formula": "Cr5S8", "space_group": "C2/m", "property": "magnetic ground state among collinear orders", "method": {"name": "r²SCAN", "program": "dft", "known_error": "On metals of V to Ni other than oxides and halides in our tests, it told rightly whether a magnet has a net moment or is an antiferromagnet in 82 of 96, made strong magnets' net moments 14% too large on average, and gave moments to 13 of 22 that have no magnetic order."}, "notes": ["The moments are spins alone, and a site's is that within a sphere whose radius is about 0.4 of its atom's shortest bond.", "A label such as Cr1 counts that element's sites, in the structure's order.", "The polarisation is averaged over about 0.1 eV.", "In our tests r²SCAN made most magnetic metals' net moments too large, a few by over half. A weak moment can be several times too large, and even a large one may not be real.", "Without a U, r²SCAN can turn an insulating sulfide or selenide with moments into a metal, as r²SCAN did GaV₄S₈ in our tests, though most such metals had no gap in HSE06 either.", "r²SCAN's large moments on Cr made several metals' volumes over 5% too large in our tests."], "caution": "Some of these results are doubtful; see the notes after them.", "structure": {"cell": {"a": 10.974, "b": 6.869, "c": 8.033, "beta": 131.8}, "sites": [["Cr", "2a", 0, 0, 0], ["Cr", "4h", 0, 0.2724, 0.5], ["Cr", "4i", 0.2663, 0, 0.006], ["S", "4i", 0.0207, 0, 0.3224], ["S", "4i", 0.458, 0, 0.6721], ["S", "8j", 0.213, 0.239, 0.1702]], "relaxed_in": "r²SCAN", "starting_structure": "a calculated one from the Materials Project"}, "values": {"magnetic_order": "ferrimagnetic", "kind_of_order_is_decided_in_this_method": false, "net_moment_μB_per_formula_unit": 8.0, "magnetisation_T": 0.41, "site_moments_μB": {"Cr1": -2.55, "Cr2": 2.58, "Cr3": 2.6, "S1": -0.07, "S2": -0.14, "S3": -0.07}, "spin_polarisation_at_fermi_level_percent": 99, "whole_band_gap_of_the_insulating_spin_eV": 0.8, "list_of_orders": [{"order": "parallel spins", "energy_meV_per_magnetic_atom": 0}, {"order": "the ground state's order (spins opposed in all of the Cr1–Cr3 pairs at 3.01 Å, none of the Cr2–Cr2 pairs at 3.13 Å, none of the Cr3–Cr3 pairs at 3.46 Å and all of the Cr1–Cr2 pairs at 4.42 Å)", "energy_meV_per_magnetic_atom": 9.7}, {"order": "spins opposed in half of the Cr1–Cr3 pairs at 3.01 Å, none of the Cr2–Cr2 pairs at 3.13 Å, none of the Cr3–Cr3 pairs at 3.46 Å and half of the Cr1–Cr2 pairs at 4.42 Å", "energy_meV_per_magnetic_atom": 12.8}]}, "ground_state": {"method": "r²SCAN", "program": "dft", "energy_above_hull_meV_per_atom": 29}, "notes_on_the_results": {"notes": ["By their coarse meshes of k-points, the list's energies can be several meV off.", "Learned potentials relaxed some other structures of this formula and put them higher, and DFT didn't calculate them, so one may still be lower.", "The magnetic order is undecided, since the lowest states are too close to rank with confidence. One of them has a net moment of 14.0 μB per formula unit, and the values are for another. Spins are opposed in all of the Cr1–Cr3 pairs at 2.89 Å and in none of the Cr2–Cr2 pairs at 3.13 Å.", "This is the lowest state found from 23 collinear starts. The list's distances and energies, per Cr, are from rougher runs with fewer k-points, on the structure relaxed from parallel spins. With the two compared states relaxed and with the full k-points, this state lies 0.5 meV per Cr below parallel spins. The list leaves out further states, from +19.2 up.", "This order ends lower than in the list, after a relaxation that strains the crystal by up to 1.8% and shifts atoms by up to 0.06 Å.", "It is a half-metal, with its gap in the minority spin."]}}